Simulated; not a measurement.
{"formula": "SrTaSbO6", "space_group": "P-31c", "property": "Mössbauer parameters", "of": {"nucleus": "121Sb"}, "method": {"name": "r²SCAN", "program": "dft", "known_error": "In our tests its isomer shifts missed 16 measured ones by 0.5 mm/s on average, and its quadrupole couplings missed 83 measured ones of various elements, three of them Sb's, by 10% in the median."}, "notes": ["The parameters are for atoms at rest. Velocities are for the γ ray of 37.13 keV. The coupling is eQVzz, for the ground level's tabulated quadrupole moment Q of −543 mb (Stone, IAEA, INDC(NDS)-0833, 2021).", "The isomer shift is against InSb, from the density at the nucleus by a straight line that is fitted to the measured shifts of 16 sites. In our tests that line put InSb itself at +0.47 mm/s, and not at zero. How well it ranks similar crystals hasn't been tested.", "Spin–orbit coupling is left out, which can move the gradients at and beside Ta and Sb. In our tests it moved some heavy elements' by next to nothing, and Bi's in Bi₂Se₃ by over half.", "The remaining notes are on the crystal's structure and ground state.", "In a wide-gap oxide of Ti, V, Nb, Ta, Mo or W, the gap in r²SCAN is typically 0 to 15% below the measured edge of absorption, by our tests."], "values": {"sites": {"Sb": {"isomer_shift_mm_per_s": 8.09, "quadrupole_coupling_mm_per_s": -0.51, "Vzz_1e21_V_per_m2": 1.17, "asymmetry": 0, "Vzz_axis": "along c"}}}, "structure": {"cell": {"a": 5.327, "c": 10.643}, "sites": [["Sr", "2b", 0, 0, 0], ["Ta", "2c", "1/3", "2/3", 0.25], ["Sb", "2d", "2/3", "1/3", 0.25], ["O", "12i", -0.0009, 0.3812, 0.1468]], "relaxed_in": "r²SCAN", "starting_structure": "a calculated one from the Alexandria database"}, "ground_state": {"method": "r²SCAN", "program": "dft", "energy_above_hull_meV_per_atom": 54, "magnetic_order": "none"}, "notes_on_the_results": {"notes": ["By Löwdin's projections, Sb's valence shell holds 0.97 s and 1.74 p electrons, of which the p orbital along the axis of Vzz holds 0.57 electrons, and the two across it 0.58 each on average. These counts move charge from anions to cations, so they compare only between sites with like neighbours, and to about 0.03 electron. In our tests an imbalance of under 0.2 electron followed the gradient poorly. In a few test crystals an s electron was worth about −19 mm/s of shift, and a p electron +1."]}, "run_times": {"this_property": ["r²SCAN single point with electric field gradients (18 atoms, 196 k-points): 14 s on 4 vCPUs (AMD EPYC).", "r²SCAN single point (18 atoms, 196 k-points): 19 s on 4 vCPUs (AMD EPYC).", "Together these used 2.2 vCPU-minutes."]}}